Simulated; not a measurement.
{"formula": "Mg3Zn4Al2", "space_group": "C2/m", "property": "plasma frequency and Fermi velocity", "method": {"name": "r²SCAN", "program": "The DFT code and BoltzTraP2 26.3.1", "known_error": "In our tests on 28 metals, its plasma frequencies missed the measured ones by 13% in the median and were mostly too high, most of all in the magnets Fe and FeSn, at 1.7 and 2.6 times the measured."}, "notes": ["BoltzTraP2 interpolated the bands from 7677 irreducible k-points. The sums over the Fermi surface are at 300 K, without spin–orbit coupling. The plasma frequency is Drude's, unscreened. All electrons are taken to have one mean free path λ, which isn't calculated. Correlations that make electrons heavier are left out."], "structure": {"cell": {"a": 9.787, "b": 4.363, "c": 8.276, "beta": 118.13}, "sites": [["Mg", "2a", 0, 0, 0], ["Mg", "4i", 0.3365, 0, 0.3264], ["Zn", "4i", 0.0767, 0, 0.4127], ["Zn", "4i", 0.298, 0, 0.9674], ["Al", "4i", 0.388, 0, 0.7234]], "relaxed_in": "r²SCAN", "starting_structure": "a calculated one from the Alexandria database"}, "values": {"plasma_frequency_eV": 7.16, "rms_fermi_velocity_1e5_m_per_s": 10.2, "resistivity_times_mean_free_path_1e-16_ohm_m2": 10.3, "lowest_plasma_frequency_eV": 6.69, "highest_plasma_frequency_eV": 7.91, "resistivity_times_mean_free_path_along_best_axis_1e-16_ohm_m2": 8.83, "resistivity_times_mean_free_path_along_worst_axis_1e-16_ohm_m2": 11.5}, "ground_state": {"method": "r²SCAN", "program": "dft", "energy_above_hull_meV_per_atom": 69, "magnetic_order": "none"}, "notes_on_the_results": {"notes": ["The plasma frequency is 7.91 eV at 16° from [101], 6.83 along b and 6.69 at 5° from [10−1], with a root mean square of 7.16. On their own k-mesh, these sums have 0.33 states per eV and atom at the Fermi level.", "The resistivity times λ is 8.83 × 10⁻¹⁶ Ω m² at 20° from the normal to the ab plane, 11.1 along b and 11.5 at 20° from a, with a harmonic mean of 10.3."]}, "run_times": {"this_property": ["r²SCAN single point with band energies, 13 runs (9 atoms, 288 k-points): from 5 s (bands at 320 k-points) to 30 s (bands at 1,919 k-points) on 16 vCPUs (AMD EPYC), summing to 3.5 min.", "BoltzTraP2, band interpolation and Boltzmann transport, 4 runs (9 atoms): from 9 s (5 bands, 134 irreducible k-points) to 41 s (6 bands, 2,664 irreducible k-points) on 4 vCPUs (AMD EPYC), summing to 76 s.", "BoltzTraP2, band interpolation and Boltzmann transport (9 atoms, 6 bands, 7,677 irreducible k-points): 2.4 min on 32 vCPUs (AMD EPYC).", "Together these used 2.3 vCPU-hours."]}}